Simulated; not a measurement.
{"material": "amorphous SiO₂/largely crystalline HfO₂ with an oxide layer of 50% Ac and 50% P", "family": "dipole layers between amorphous silica and largely crystalline hafnia", "design": {"dopant": "P", "codopant": "Ac", "share": 50}, "added_cations_1e14_per_cm2": {"Ac": 3.63, "P": 3.63}, "method": "Learned potentials made this structure. NEP89 quenched the two films, and PET-MAD relaxed them, and then, with every mass set to 25 u, melted the middle of the stack at 5000 K, held it at 3200 K for 4.5 ps, cooled it to 1400 K in 9 ps and then to 100 K, and relaxed it. r²SCAN at 500 eV (PAW, Γ point, dipole correction) then relaxed it for up to 12 steps, towards 0.12 eV/Å. Atoms tagged 0 stayed where the potentials put them, and those tagged 2 moved as one body. The undoped stacks' and crystalline oxides' values were calculated beforehand in the DFT code, with the same PAW files. A threshold shift is the vacuum step of a blank, which is the same stack with a layer of HfO₂, less this stack's. In trials with P alone, no chain of bonds joined the silica to the hafnia in 3 of 16 cells. The shift of such a cell is that of two separate faces with the oxide between them, and not of a bonded gate stack.", "check_against_measurements": "This method missed its check: for six elements, differences between mean shifts were 0.32 V off, where 0.25 was allowed and predicting no change gives 0.44. That supports a large change's direction, and not its size. The other quantities are unchecked. No measured shift was compared for Ac. No measured shift was compared for P.", "limits": "There is no silicon channel, gate metal or fixed charge, and the layer was put at the interface by hand. The potentials have no explicit long-range electrostatics. PET-MAD's energies favour large dipoles more than r²SCAN's do, so it probably exaggerates differences between layers. The slab's free faces can set its gap. The melt's height is fixed by an assumed volume for each oxide, which the added thickness mostly repeats.", "note": "This is one small glass. Its step scatters from glass to glass by 0.6 to 1.2 V, depending on the layer, so only the mean of many is a prediction. A state's shares are as the DFT code divides it among the atoms, and another division would give other shares.", "zero_of_the_shifts": "The blank only adds HfO₂ to HfO₂, which should shift nothing, yet its vacuum step lies 0.26 ± 0.05 V from that of the stack with no layer, for an unknown cause. So the zero of these shifts is unsure by about that much, and those from the blank were mostly more negative than the measured ones.", "threshold_shift_of_all_cells_V": {"mean": -0.328, "standard_error": 0.091, "cells": 127, "mean_from_the_stack_with_no_layer": -0.067}, "r2SCAN": {"vacuum_step_hafnia_less_silica_eV": -2.161, "slab_gap_eV": 3.437, "highest_filled_state_shares": {"O": 0.96, "Si": 0.01, "Hf": 0.0, "Ac": 0.02, "P": 0.01}, "lowest_empty_state_shares": {"O": 0.42, "Si": 0.0, "Hf": 0.58, "Ac": 0.0, "P": 0.0}, "threshold_shift_V": 0.233, "largest_force_left_eV_per_angstrom": 0.064, "dopants": {"Ac": {"effective_coordination_number": 5.31, "oxygen_bond_angstrom": 2.517, "share_of_its_oxygens_on_Si": 0.35, "share_of_its_oxygens_on_Hf": 0.25}, "P": {"effective_coordination_number": 3.93, "oxygen_bond_angstrom": 1.539, "share_of_its_oxygens_on_Si": 0.19, "share_of_its_oxygens_on_Hf": 0.31}}, "Si_O_Si_bridges": 45, "oxygens_on_one_Si": 7, "O_O_bonds": 0}, "structure_from_the_learned_potentials": {"cell_angstrom": [10.5, 10.5, 30.0], "elements": "O O O O Si O O Si Si Si O O Si O O O O Si Si O O O O O Si Si O Si O O O O O Si Si Si O Si Si Si Si O O O O O O Si O O O O O O O O O O Si Si Si O O Si O O Si O O O Si O O O O O Hf O O Hf O O O O Hf O O O O O O O Hf O Hf O Hf O O Hf O O Hf Hf Hf Hf O Hf Hf O O Hf O O Hf O O O O O O Hf Hf O Hf O O O O O Hf Hf Hf O O Hf O Hf O O Hf O O O O O Ac O O P O O Ac O P O O O O O O O P Ac P O O Ac", "tags": "101101000001100010010001011001010111111110001101100101011110111010010001211112222122122111112211122211121112211212122121211121121212222212211222111111111111111111111111", "positions_angstrom": [[2.787, 6.897, 10.39], [8.428, 9.501, 7.346], [1.378, 2.656, 9.383], [2.603, 5.668, 12.554], [6.46, 1.243, 5.87], [7.319, 8.704, 12.155], [7.334, 5.438, 5.587], [0.918, 10.482, 6.384], [5.293, 10.36, 8.114], [8.407, 6.592, 6.045], [3.147, 2.494, 5.953], [0.064, 5.045, 13.365], [6.69, 7.887, 10.97], [2.041, 4.934, 5.923], [6.105, 4.55, 7.836], [6.341, 0.931, 7.462], [4.841, 10.478, 9.696], [0.314, 2.493, 8.196], [7.405, 8.448, 8.042], [2.167, 9.922, 9.892], [0.814, 1.424, 7.106], [8.409, 8.034, 5.214], [5.873, 8.886, 7.653], [4.927, 5.206, 10.029], [0.693, 5.272, 6.79], [3.481, 0.053, 10.636], [5.703, 1.648, 12.092], [3.574, 0.929, 5.998], [9.287, 2.164, 8.59], [5.362, 2.697, 9.587], [3.861, 0.274, 7.474], [3.98, 10.017, 12.046], [2.281, 0.068, 5.486], [0.768, 9.423, 9.205], [3.782, 6.818, 11.836], [1.179, 5.017, 12.172], [6.814, 3.85, 11.329], [1.34, 6.584, 9.663], [9.269, 1.246, 9.963], [9.996, 5.012, 14.887], [4.039, 9.355, 13.529], [7.872, 6.982, 7.537], [10.147, 10.115, 5.435], [5.003, 0.852, 5.2], [5.072, 7.669, 11.02], [0.46, 7.948, 9.742], [0.218, 3.897, 7.455], [6.398, 2.344, 10.83], [2.808, 1.497, 11.127], [9.927, 5.966, 6.02], [1.153, 6.205, 8.018], [7.254, 6.338, 10.971], [7.592, 0.254, 5.209], [3.672, 7.809, 13.161], [3.555, 4.084, 7.963], [7.741, 1.376, 10.534], [5.017, 5.584, 12.409], [7.62, 1.642, 15.585], [1.377, 2.258, 10.942], [6.264, 4.364, 6.205], [6.086, 5.286, 11.194], [9.943, 10.312, 9.605], [0.637, 5.503, 10.707], [4.898, 4.13, 8.877], [10.34, 1.706, 11.152], [6.743, 2.852, 5.755], [3.355, 4.049, 6.338], [1.595, 3.43, 12.028], [0.94, 9.397, 7.588], [4.732, 4.597, 5.649], [8.635, 9.6, 5.737], [7.355, 8.553, 9.633], [4.519, 9.547, 22.985], [0.372, 2.539, 19.177], [2.825, 3.511, 15.138], [8.349, 0.794, 21.163], [9.716, 4.295, 19.569], [7.288, 0.801, 24.745], [1.99, 9.546, 22.779], [0.748, 2.548, 24.367], [7.288, 7.803, 24.756], [8.28, 9.728, 19.103], [7.288, 4.296, 24.751], [4.844, 4.302, 24.793], [4.296, 0.6, 19.262], [4.844, 7.796, 24.796], [4.523, 2.55, 22.98], [8.346, 7.838, 20.994], [5.843, 4.203, 20.102], [8.32, 4.332, 21.162], [3.091, 4.279, 20.981], [4.439, 0.476, 17.288], [5.993, 2.548, 24.374], [9.766, 9.547, 22.988], [4.01, 4.353, 18.936], [3.061, 7.845, 21.161], [7.047, 2.636, 20.695], [4.846, 0.8, 24.796], [7.239, 6.056, 22.796], [5.991, 9.547, 24.377], [8.418, 5.958, 19.224], [0.563, 7.812, 20.811], [9.647, 0.838, 19.573], [0.743, 6.048, 24.37], [1.828, 2.526, 20.671], [1.646, 9.556, 20.693], [3.198, 6.152, 19.263], [3.405, 7.798, 23.265], [5.987, 6.049, 24.377], [0.365, 5.979, 19.103], [6.342, 3.506, 14.49], [8.652, 7.8, 23.278], [3.091, 0.726, 21.082], [7.238, 9.549, 22.792], [7.003, 6.063, 20.606], [4.522, 6.05, 22.977], [10.1, 4.302, 24.798], [8.362, 2.572, 19.205], [2.041, 7.801, 24.743], [5.628, 9.437, 19.111], [9.768, 6.051, 22.984], [1.715, 6.047, 20.681], [7.012, 9.549, 20.646], [0.572, 4.287, 21.022], [3.408, 4.299, 23.262], [3.003, 9.473, 19.126], [4.946, 5.096, 17.16], [1.994, 2.55, 22.779], [4.414, 7.671, 17.319], [2.041, 4.295, 24.736], [4.334, 7.867, 19.558], [3.41, 0.798, 23.262], [8.656, 4.3, 23.276], [10.101, 0.799, 24.796], [9.77, 2.552, 22.984], [0.746, 9.546, 24.369], [0.317, 9.684, 19.022], [8.658, 0.799, 23.274], [2.041, 0.796, 24.733], [5.89, 1.016, 20.457], [9.636, 7.746, 19.304], [1.992, 6.054, 22.783], [10.099, 7.796, 24.8], [7.243, 2.554, 22.79], [0.622, 4.436, 15.933], [0.482, 8.637, 15.688], [7.538, 0.105, 13.252], [2.446, 4.118, 17.555], [8.524, 8.909, 15.173], [7.735, 2.886, 14.663], [8.365, 2.42, 13.359], [8.699, 4.052, 15.208], [2.11, 10.242, 16.559], [9.596, 6.56, 15.23], [5.487, 6.52, 17.279], [5.816, 7.758, 20.985], [2.969, 10.065, 14.495], [6.585, 6.992, 16.385], [3.4, 2.43, 19.219], [5.49, 9.648, 14.288], [9.247, 7.862, 17.314], [1.354, 2.054, 16.516], [9.605, 8.033, 15.83], [4.285, 3.356, 13.329], [1.848, 3.481, 16.306], [0.559, 0.802, 21.013], [5.884, 6.566, 18.832], [6.369, 9.566, 16.601]]}, "structure_after_r2SCAN": {"cell_angstrom": [10.5, 10.5, 30.0], "elements": "O O O O Si O O Si Si Si O O Si O O O O Si Si O O O O O Si Si O Si O O O O O Si Si Si O Si Si Si Si O O O O O O Si O O O O O O O O O O Si Si Si O O Si O O Si O O O Si O O O O O Hf O O Hf O O O O Hf O O O O O O O Hf O Hf O Hf O O Hf O O Hf Hf Hf Hf O Hf Hf O O Hf O O Hf O O O O O O Hf Hf O Hf O O O O O Hf Hf Hf O O Hf O Hf O O Hf O O O O O Ac O O P O O Ac O P O O O O O O O P Ac P O O Ac", "tags": "101101000001100010010001011001010111111110001101100101011110111010010001211112222122122111112211122211121112211212122121211121121212222212211222111111111111111111111111", "positions_angstrom": [[2.782, 6.9, 10.354], [8.428, 9.501, 7.346], [1.348, 2.668, 9.405], [2.546, 5.619, 12.483], [6.46, 1.243, 5.87], [7.34, 8.636, 12.16], [7.334, 5.438, 5.587], [0.918, 10.482, 6.384], [5.293, 10.36, 8.114], [8.407, 6.592, 6.045], [3.147, 2.494, 5.953], [-0.109, 5.208, 13.246], [6.69, 7.86, 10.962], [2.041, 4.934, 5.923], [6.105, 4.55, 7.836], [6.341, 0.931, 7.462], [4.81, 10.506, 9.686], [0.314, 2.493, 8.196], [7.405, 8.448, 8.042], [2.104, 10.021, 9.862], [0.814, 1.424, 7.106], [8.409, 8.034, 5.214], [5.873, 8.886, 7.653], [4.904, 5.208, 10.02], [0.693, 5.272, 6.79], [3.432, 0.115, 10.603], [5.574, 1.664, 12.025], [3.574, 0.929, 5.998], [9.287, 2.164, 8.59], [5.334, 2.691, 9.546], [3.861, 0.274, 7.474], [3.881, 9.979, 11.975], [2.281, 0.068, 5.486], [0.731, 9.442, 9.197], [3.758, 6.815, 11.789], [1.077, 5.05, 12.128], [6.768, 3.837, 11.317], [1.334, 6.597, 9.639], [9.22, 1.231, 9.945], [9.699, 5.178, 14.715], [3.815, 9.355, 13.465], [7.872, 6.982, 7.537], [10.147, 10.115, 5.435], [5.003, 0.852, 5.2], [5.066, 7.675, 11.008], [0.468, 7.966, 9.749], [0.218, 3.897, 7.455], [6.341, 2.346, 10.808], [2.761, 1.551, 11.168], [9.927, 5.966, 6.02], [1.153, 6.205, 8.018], [7.237, 6.309, 10.947], [7.592, 0.254, 5.209], [3.555, 7.787, 13.113], [3.555, 4.084, 7.963], [7.682, 1.371, 10.496], [4.968, 5.602, 12.38], [7.45, 1.751, 15.612], [1.299, 2.262, 10.961], [6.264, 4.364, 6.205], [6.058, 5.278, 11.192], [9.881, 10.293, 9.574], [0.605, 5.508, 10.64], [4.898, 4.13, 8.877], [10.284, 1.668, 11.141], [6.743, 2.852, 5.755], [3.355, 4.049, 6.338], [1.419, 3.436, 12.061], [0.94, 9.397, 7.588], [4.732, 4.597, 5.649], [8.635, 9.6, 5.737], [7.354, 8.547, 9.632], [3.865, 9.821, 22.855], [-0.196, 2.811, 19.054], [2.506, 3.667, 15.049], [7.76, 1.048, 21.025], [9.133, 4.561, 19.446], [6.634, 1.074, 24.615], [1.336, 9.819, 22.649], [0.094, 2.821, 24.238], [6.633, 8.077, 24.627], [7.698, 9.947, 18.952], [6.633, 4.57, 24.621], [4.19, 4.575, 24.664], [3.725, 0.874, 19.108], [4.19, 8.069, 24.666], [3.869, 2.823, 22.85], [7.732, 8.114, 20.887], [5.276, 4.479, 19.992], [7.724, 4.593, 21.044], [2.481, 4.571, 20.893], [3.953, 0.812, 17.178], [5.339, 2.822, 24.244], [9.112, 9.82, 22.858], [3.466, 4.63, 18.808], [2.447, 8.132, 21.024], [6.458, 2.906, 20.553], [4.192, 1.074, 24.666], [6.585, 6.33, 22.666], [5.337, 9.821, 24.247], [7.841, 6.235, 19.13], [-0.04, 8.08, 20.682], [9.079, 1.111, 19.436], [0.088, 6.322, 24.24], [1.248, 2.8, 20.538], [1.056, 9.831, 20.54], [2.622, 6.41, 19.154], [2.751, 8.071, 23.135], [5.333, 6.322, 24.247], [-0.206, 6.222, 18.988], [6.138, 3.499, 14.411], [7.998, 8.073, 23.148], [2.476, 0.974, 20.97], [6.583, 9.823, 22.662], [6.402, 6.341, 20.481], [3.868, 6.323, 22.847], [9.446, 4.575, 24.668], [7.782, 2.837, 19.079], [1.387, 8.074, 24.613], [5.044, 9.703, 19.01], [9.114, 6.325, 22.854], [1.121, 6.314, 20.545], [6.418, 9.811, 20.511], [-0.028, 4.55, 20.903], [2.754, 4.572, 23.132], [2.42, 9.756, 18.967], [4.446, 5.366, 17.08], [1.34, 2.824, 22.649], [3.86, 7.923, 17.21], [1.387, 4.568, 24.606], [3.744, 8.142, 19.418], [2.756, 1.072, 23.132], [8.002, 4.574, 23.147], [9.447, 1.073, 24.667], [9.116, 2.825, 22.854], [0.092, 9.819, 24.239], [-0.269, 9.953, 18.908], [8.004, 1.073, 23.144], [1.387, 1.069, 24.603], [5.317, 1.29, 20.316], [9.057, 8.009, 19.179], [1.338, 6.328, 22.653], [9.445, 8.07, 24.671], [6.589, 2.827, 22.66], [0.324, 4.706, 15.795], [0.081, 8.717, 15.545], [7.293, 0.121, 13.157], [2.013, 4.296, 17.438], [8.121, 9.042, 15.109], [7.542, 2.928, 14.604], [8.213, 2.416, 13.344], [8.454, 4.174, 15.06], [1.674, 10.4, 16.315], [9.17, 6.69, 15.054], [4.957, 6.803, 17.18], [5.196, 8.029, 20.89], [2.635, 10.039, 14.314], [6.091, 7.267, 16.341], [2.872, 2.716, 19.194], [5.203, 9.726, 14.274], [8.857, 7.963, 17.188], [0.903, 2.274, 16.353], [9.199, 8.134, 15.695], [4.051, 3.416, 13.253], [1.465, 3.671, 16.149], [-0.044, 1.08, 20.884], [5.321, 6.86, 18.749], [6.032, 9.867, 16.552]]}, "run_times": ["melt and quench of 2 cells with the learned potential PET-MAD, 64 runs (168 atoms): 2,144 to 7,727 s each on 4 vCPUs (AMD EPYC, Intel Xeon).", "r²SCAN relaxation, 127 runs (168 atoms): 392 to 2,006 s each on 16 vCPUs (AMD EPYC, Intel Xeon).", "HSE06 single point, 4 runs (168 atoms): 931 to 1,715 s each on 16 vCPUs (AMD EPYC, Intel Xeon)."]}